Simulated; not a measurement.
{"formula": "CsAuThTe3", "space_group": "Cmcm", "property": "electric field gradients and quadrupole couplings", "method": {"name": "r²SCAN+rVV10", "program": "dft", "known_error": "These runs use's own PAW data, which differ from the ground state's."}, "notes": ["The gradients are for atoms at rest. Vzz is the tensor's principal value of largest size. A coupling is the size of eQVzz/h, for the isotope's tabulated quadrupole moment Q (Stone, IAEA, INDC(NDS)-0833, 2021). A site's number counts its element's sites in the structure's order.", "Spin–orbit coupling is left out, which can move the gradients at and beside Au, Th and Te. In our tests it moved some heavy elements' by next to nothing, and Bi's in Bi₂Se₃ by over half.", "We haven't compared a gradient at Th with measurement, so the known error doesn't cover it.", "The remaining notes are on the crystal's structure and ground state.", "The gap in r²SCAN+rVV10 is typically 20 to 30% too narrow, by our tests."], "caution": "Some of these results are doubtful; see the notes after them.", "structure": {"cell": {"a": 4.479, "b": 16.741, "c": 11.585}, "sites": [["Cs", "4c", 0, 0.2507, 0.25], ["Au", "4c", 0, 0.535, 0.25], ["Th", "4a", 0, 0, 0], ["Te", "4c", 0, 0.9324, 0.25], ["Te", "8f", 0, 0.3727, 0.5516]], "relaxed_in": "r²SCAN+rVV10", "starting_structure": "a calculated one from the Open Quantum Materials Database"}, "values": {"sites": {"Cs": {"Vzz_1e21_V_per_m2": 3.1, "asymmetry": 0.53, "isotope": "133Cs", "quadrupole_coupling_size_MHz": 0.257, "highest_NQR_line_MHz": 0.053}, "Au": {"Vzz_1e21_V_per_m2": -3.81, "asymmetry": 0.04, "Vzz_axis": "along c", "isotope": "197Au", "quadrupole_coupling_size_MHz": 50.3, "highest_NQR_line_MHz": 25.2}, "Th": {"Vzz_1e21_V_per_m2": 9.35, "asymmetry": 0.41, "isotope": "229Th", "quadrupole_coupling_size_MHz": 703, "highest_NQR_line_MHz": 204}, "Te1": {"Vzz_1e21_V_per_m2": -20.4, "asymmetry": 0.92}, "Te2": {"Vzz_1e21_V_per_m2": 27.5, "asymmetry": 0.04}}}, "ground_state": {"method": "r²SCAN+rVV10", "program": "dft", "energy_above_hull_meV_per_atom": 0, "magnetic_order": "none"}, "notes_on_the_results": {"notes": ["By Löwdin's projections in the DFT code, Au's d orbitals hold 9.74 electrons, and dxy + dx²−y² − (dxz + dyz)/2 − dz² is +0.04, with z along the axis of Vzz. These counts move charge from anions to cations, so they compare only between sites with like neighbours, and to about 0.03 electron. A positive imbalance makes Vzz more positive, but uneven p orbitals, which aren't counted, often outweigh it.", "The gradient at Au is less sure than the known error says. Those of linear gold(I) were 11 to 38% too small, and those of square-planar gold(III) up to 1.9 mm/s off, most of all where the measured one is near zero.", "Where the asymmetry is near 1, Vzz's sign and axis say little."]}, "run_times": {"this_property": ["r²SCAN+rVV10 single point with electric field gradients (12 atoms, 120 k-points): 20 s on 4 vCPUs (Intel Xeon).", "r²SCAN+rVV10 single point (12 atoms, 120 k-points): 44 s on 4 vCPUs (Intel Xeon).", "Together these used 4.3 vCPU-minutes."]}}